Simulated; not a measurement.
{"formula": "Mg2ZnN2", "space_group": "I4/mmm", "property": "point defect", "of": {"defect": "Gd on Zn's site"}, "method": {"name": "r²SCAN supercell at one k-point, searched from several starting structures in PBEsol, corrected for its size, and set against HSE06's band edges, with the 4f electrons of Gd held in the core, as many as Gd³⁺ has, but put in the valence for a final correction to the energy", "program": "VASP 6.6.1, with our DFT code for the band edges and the permittivity, and pydefect 0.10.1 for the correction", "known_error": "This sort of defect wasn't checked systematically, but donors' levels deeper than 0.1 eV were 0.4 eV from measured ones on average, and anion vacancies' 0.6 eV; any level at which the 4f shell of Gd gains or loses an electron is missing, and so is any charge that needs one; formation energies were 0.5 eV off for Schottky and Frenkel pairs, nearly all in halides, and a like calculation of neutral oxygen vacancies was 0.8 eV off. The correction for Gd's 4f electrons hasn't been checked against measurement."}, "notes": ["Charges from +1 to −1 were calculated, in a supercell of 65 atoms whose images lie 10.0 Å apart. There, at one mean-value k-point, away from Γ, VASP relaxed ten defect structures with PBEsol, and then, with r²SCAN, the best at each charge that the defect held. A relaxation stops, often at its first step in the second functional, once it is predicted to gain under 4 meV more in the first or 8 meV in the second, and that gain is counted. One that runs out of steps may have up to 50 meV left. The size correction (after Kumagai and Oba) uses a static permittivity of 11.7 to 12.7 by axis.", "Only the nearest neighbours are listed, so longer bonds may be left out."], "caution": "Some of these results are doubtful; see the notes after them.", "structure": {"cell": {"a": 3.128, "c": 12.132}, "sites": [["Mg", "4e", 0, 0, 0.3277], ["Zn", "2a", 0, 0, 0], ["N", "4e", 0, 0, 0.1504]], "relaxed_in": "r²SCAN", "starting_structure": "a calculated one, made by putting other elements into a structure from the Materials Project or the Crystallography Open Database and relaxing it with the learned potential PET-OMat"}, "values": {"host_band_gap_eV": 1.33, "stable_charges": [1, 0], "transition_levels": [{"charges": "+1/0", "above_valence_band_eV": 1.29, "below_conduction_band_eV": 0.04, "kind": "shallow donor"}], "formation_energy_with_fermi_level_at_valence_band_top_eV": {"+1": 2.63, "0": 3.92}, "formation_energy_with_fermi_level_in_mid_gap_eV": 3.3, "growth_for_these_energies": {"chemical_potentials_from_elements_at_0_K_eV": {"Gd": -3.25, "Zn": 0.0}, "in_equilibrium_with": ["the phases into which the crystal would decompose, in its place", "elemental Zn", "solid Mg₃N₂ from the Materials Project", "solid Mg₅Zn₄N₆ from our own calculations", "solid GdN from the Materials Project"]}}, "ground_state": {"method": "r²SCAN", "program": "our DFT code", "energy_above_hull_meV_per_atom": 62, "magnetic_order": "none"}, "notes_on_the_results": {"notes": ["Aligned by the mean electrostatic potential, HSE06's valence-band top lies 0.57 eV below r²SCAN's, and its conduction-band bottom 0.01 eV above r²SCAN's, whose gap is 0.75 eV with the supercell's settings. Unless it is said below, a deep level stays put while those edges move, so its depth changes by that edge's shift.", "The level (+1/0) is shallow: no deeper state of its electron was found by a search that began in PBEsol, and a hydrogen-like model with a calculated band mass of 0.42 free-electron masses binds it by roughly 0.038 eV.", "At a charge of +1, it has 2 N at 2.12 Å, where Zn had 2 N at 1.82 Å, and lies 0.9 Å off the site.", "By these energies the crystal can't form from N₂ at 1000 K and 1 bar (−1.03 eV for N), so, of the growths that its competing phases allow, the one that needs the least of that gas is taken, whether or not it is the best. These energies put the crystal 45 meV per atom above its competing phases of other formulas, so it is taken as level with them, which narrows the chemical potentials' range or fixes them.", "The 4f electrons of Gd are held in the core, so any band edge, level or trapping that they would bring is left out. But the competing phases have those electrons in the valence. So VASP repeated the finished supercell that way at a charge of +1, with the atoms held and seven more unpaired electrons, and likewise the ferromagnetic metal. That moved the formation energy by +0.08 eV at +1, which the energies here include. The change at +1 is taken to hold at a charge of 0 too, where Gd's own state is much the same. The change wasn't calculated at a charge of −1, where Gd's share of the defect's electrons, or of their spin, may differ. An energy or a crossing that is quoted there borrows another charge's change. That matters most where Gd has an unpaired electron, which may gain a few tenths of an eV by aligning with the 4f spin. Each charge's spin and structure were chosen with the 4f electrons still in the core.", "With the Fermi level at the valence-band top, the formation energy is roughly 6.00 eV at a charge of −1. By these runs that charge is never stable, and in a larger cell the defect may not keep it.", "The supercell's shape and volume were held, and the strain around this Gd reaches its images, so the formation energies may be too high or too low.", "The remaining notes are on the crystal's structure and ground state.", "The crystal lies 62 meV per atom above another structure of this formula, one from our own calculations in space group I4/mmm too but with its atoms arranged differently.", "At its size, the gap in r²SCAN is typically 20 to 40% too narrow, by our tests, and can be under half the real one."]}, "run_times": {"this_property": ["Our DFT code, r²SCAN single point (5 atoms, 144 k-points): 3 s on 4 vCPUs (Intel Xeon Platinum 8488C).", "Our DFT code, HSE06 single point with band energies (5 atoms, 243 k-points, bands at 2 k-points): 17 s on 16 vCPUs (Intel Xeon).", "Our DFT code, r²SCAN single point with band energies (5 atoms, 486 k-points, bands at 4 k-points): 3 s on 4 vCPUs (Intel Xeon 6975P-C).", "Our DFT code, r²SCAN DFPT Γ-point phonons, permittivity and Born charges with their ground state (5 atoms, 400 k-points, further k-points of its own for the field's response): 14 s on 16 vCPUs (AMD EPYC).", "pydefect, finite-size charge corrections, 9 runs: 2 to 4 s each on 4 vCPUs (AMD EPYC), summing to 21 s.", "Its runs, timed or not, include those on the perfect crystal, and any on an element, but not those behind its hull of competing phases."]}}